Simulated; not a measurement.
{"formula": "InW3O9", "space_group": "P6mm", "property": "relaxed structure and formation energy", "method": {"name": "r²SCAN", "program": "our DFT code", "known_error": "On oxides and halides in our tests, it missed measured formation enthalpies by 0.07 eV per atom and volumes by 1% on average. Its competing phases and elements may have used any of our builds. Put on one zero, their energies agreed within 0.13 meV per atom in nine of ten, but about one magnetic run in fifty ended in another state."}, "notes": ["A learned potential took the relaxation's first steps, and DFT finished it. No distortion of lower symmetry was looked for, except any that an order of spins or orbitals brings, so the crystal may be unstable against one.", "The values with spin–orbit coupling rest on a further run, with no atom moved. All the others leave it out. In our tests on six compounds, our DFT code and VASP differed by 0.01 eV per atom on average in the coupling's effect on the formation energy.", "The hull is built from a list of measured and predicted phases of these elements, in the same method. Most of those were relaxed by a learned potential and then loosely by DFT, which in a few left the potential's cell as it was.", "In our tests the cohesive energies of 22 transition metals missed by 0.4 eV per atom on average, and a compound carries its elements' errors in proportion.", "The states at the Fermi level are averaged over about 0.1 eV.", "A label such as O1 counts that element's sites, in the structure's order.", "The formation energy is relative to tetragonal In, bcc W and O₂ molecules.", "Our list of phases has no other structure of this formula, so none was compared."], "values": {"formation_energy_eV_per_atom": -2.163, "energy_above_hull_meV_per_atom": 11, "cohesive_energy_eV_per_atom": 6.15, "band_gap_eV": 0.0, "states_at_fermi_level_per_eV_per_atom": 0.11, "unenhanced_sommerfeld_coefficient_mJ_per_K2_per_mol_of_atoms": 0.25, "density_g_per_cm3": 7.45, "volume_Å3_per_atom": 13.89, "magnetic_order": "none", "formation_energy_with_spin_orbit_eV_per_atom": -2.15, "band_gap_with_spin_orbit_eV": 0.0, "states_at_fermi_level_with_spin_orbit_per_eV_per_atom": 0.11, "dimensions_of_bonding": 3, "is_polar": true, "nearest_neighbours_Å": {"W–O": 1.89, "In–O": 2.84}, "neighbours": {"In": "6 O at 2.84 Å", "W": "6 O (1 at 1.89, 1 at 1.91 and 4 at 1.92 Å) [WO₆ octahedron]", "O1": "2 W at 1.89 and 1.91 Å (180° apart)", "O2": "2 W at 1.92 Å (150° apart) and 1 In at 2.84 Å"}, "shortest_distances_of_other_pairs_Å": {"W–W": 3.7, "In–In": 3.8, "In–W": 3.81}, "lowest_mixture_of_other_formulas": [{"formula": "W18O49", "space_group": "P2/m", "share_of_atoms": 0.859, "formation_energy_eV_per_atom": -2.3, "structure_is_from": "the Materials Project"}, {"formula": "InO", "space_group": "I4/mmm", "share_of_atoms": 0.128, "formation_energy_eV_per_atom": -1.547, "structure_is_from": "Alexandria"}, {"formula": "In", "share_of_atoms": 0.013}], "energy_above_that_mixture_meV_per_atom": 11}, "structure": {"cell": {"a": 7.408, "c": 3.8}, "sites": [["In", "1a", 0, 0, 0], ["W", "3c", 0.5, 0, 0.2295], ["O", "3c", 0.5, 0, 0.7259], ["O", "6e", 0.2109, 0.7891, 0.2239]], "relaxed_in": "r²SCAN", "before_relaxation": {"source": "a guess, made by putting other elements into another crystal's structure, and relaxing or resizing it with learned potentials", "space_group": "P6mm", "cell": {"a": 7.403, "c": 3.796}, "sites": [["In", "1a", 0, 0, 0], ["W", "3c", 0.5, 0, 0.223], ["O", "3c", 0.5, 0, 0.7134], ["O", "6e", 0.2112, 0.7888, 0.2108]]}}, "notes_on_the_results": {"notes": ["In r²SCAN+U the crystal comes out ferromagnetic instead.", "Through its 6 O, In shares edges with 6 W. Through its 6 O, W shares edges with 2 In, and corners with 6 W (W–O–W 150 to 180°).", "The relaxed crystal is itself among the listed phases, one built by analogy with a form of TlW₃O₉.", "No lower state came from starting with parallel or opposed spins. The first, coarse run had moments, which died in the relaxation.", "Its Fermi level lies about 1.1 eV above a gap of about 0.9 eV, with 1 electron between them for every 13 atoms."]}, "run_times": {"relaxation_and_ground_state": ["The learned potential PET-MAD, first guess at the structure, which DFT may not use (13 atoms): 10 s on 4 vCPUs (AMD EPYC).", "Our DFT code, r²SCAN single point, 6 runs: from 10 s (13 atoms, 128 k-points, light settings) to 27 s (13 atoms, 128 k-points, spin-polarised, light settings) on 4 vCPUs (AMD EPYC), summing to 1.8 min.", "Our DFT code, r²SCAN single point, 3 runs (26 atoms, spin-polarised, light settings): from 11 s (4×4×4 k-mesh) to 13 s (64 k-points) on 16 vCPUs (AMD EPYC), summing to 37 s.", "Our DFT code, r²SCAN relaxation, 3 runs (13 atoms): from 12 s (637 k-points, 4 steps) to 17 s (250 k-points, spin-polarised, 6 steps) on 16 vCPUs (AMD EPYC), summing to 45 s.", "Our DFT code, r²SCAN single point with band energies (13 atoms, 297 k-points, bands at 128 k-points): 12 s on 16 vCPUs (AMD EPYC).", "Our DFT code, r²SCAN single point with density of states (13 atoms, 128 k-points, 1,024-point k-mesh for the density of states): 23 s on 4 vCPUs (AMD EPYC).", "Our DFT code, r²SCAN+SOC single point with density of states (13 atoms, 128 k-points, 1,024-point k-mesh for the density of states): 27 s on 16 vCPUs (AMD EPYC).", "Together these used 42 vCPU-minutes."]}}